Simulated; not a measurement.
{"formula": "HfFeGe", "space_group": "I4/mmm", "property": "magnetocrystalline anisotropy and orbital moments", "method": {"name": "r²SCAN with spin–orbit coupling, in the projected form, by second variation, summed by tetrahedra, without the spins' canting", "program": "dft", "known_error": "On 20 ferromagnetic metals in our tests, given their measured structures and orders, it had the measured easy direction for 16 and the anisotropy constant within a factor of two for 10, but another order can reverse its sign. r²SCAN has no unique form for spins that can tilt. On 60 random magnets with small cells, in the DFT code but with smearing, older PAW data and coarser k-meshes, the spin–orbit part in its multicollinear form, which we trust less, differed from the projected form's by a median of 21%, and had the other sign for 6."}, "notes": ["These values belong to the calculated collinear order, which may well not be the real one, and another order would have others.", "With so heavy an element, second variation can be a third off a self-consistent result.", "The anisotropy is for 0 K, and includes the dipolar energy. We haven't tested the orbital moments against measurements.", "The remaining notes are on the crystal's structure and ground state.", "r²SCAN puts the magnetic metals Cr, Fe and Co too low in energy beside many of their compounds, so one that has been made can seem unstable, most of all where that element is among its competing phases.", "r²SCAN can give a metal moments that are too large, or that the real one lacks, and can choose the wrong order."], "caution": "The crystal's structure or ground state is in some doubt; see the notes after the results.", "values": {"anisotropy_constant_MJ_per_m3": -0.98, "anisotropy_energy_meV_per_magnetic_atom": -0.29, "easy_plane_at_right_angles_to": "c", "direction_is_clear_of_the_k_point_error": true, "field_that_turns_it_out_of_the_plane_T": 3.9, "spin_magnetisation_T": 0.63, "orbital_moments_μB": {"spins along c": {"Hf": 0.0, "Fe": 0.064}, "spins along a": {"Hf": -0.021, "Fe": 0.09}}}, "structure": {"cell": {"a": 3.734, "c": 13.752}, "sites": [["Hf", "4e", 0, 0, 0.1716], ["Fe", "4c", 0, 0.5, 0], ["Ge", "4e", 0, 0, 0.3737]], "relaxed_in": "r²SCAN", "starting_structure": "a calculated one from the Alexandria database"}, "ground_state": {"method": "r²SCAN", "program": "dft", "energy_above_hull_meV_per_atom": 9, "magnetic_order": "ferromagnetic"}, "notes_on_the_results": {"notes": ["Spin–orbit coupling is added to the collinear state by second variation. In r²SCAN the spin moments within atomic spheres are Hf −0.05, Fe 2.77 μB.", "The spins lie in the plane at right angles to c. Along c they cost 0.293 meV per magnetic atom more, so K = −0.98 MJ/m³, to within about 0.03 from the k-points and how they are summed.", "In meV per magnetic atom, the energy along a less that along c is made of −0.209 from spin–orbit coupling in second variation with smearing, +0.006 from removing the smearing and −0.090 from the dipolar fields between the atoms (without a sample's shape). Half the change in each element's spin–orbit energy is Hf +0.038, Fe −0.122, Ge −0.097. That splits what two elements cause together equally between them, and would add up to the first part if second order were exact.", "Orbital moments are means over a site's atoms, projected on orthogonalised (Löwdin) atomic orbitals, in second variation, and positive where parallel to the atom's spin.", "As a magnet it has no easy axis, and so no magnetic hardness.", "The dipolar part is summed over the spin density of the run without spin–orbit coupling. It leaves out each atom's field on itself, taking an atom to be all the points that lie nearest to it. With touching spheres as the atoms, it would be −0.089 meV per magnetic atom, in place of −0.090.", "In its projected form, r²SCAN sees the spin density only along the direction that is being tested, so a tilt of the spins away from that direction has no exchange field. Symmetry lets the spins cant when they lie along some of these directions. The projected form leaves out the energy of that canting, which can exceed the whole anisotropy, and reverse its sign.", "The finest k-mesh has 4,096 points. The directions' energies are summed on it by tetrahedra, which have no smearing but converge more slowly with the k-mesh. The density, the spin and orbital moments and the elements' shares have a Gaussian smearing of 0.1 eV. The PAW data and the cutoff, of 561 eV, are the defaults of the DFT code.", "The remaining notes are on the crystal's structure and ground state.", "The crystal lies 9 meV per atom above another structure of this formula, one from our own calculations in space group Pnma."]}, "run_times": {"this_property": ["r²SCAN single point (6 atoms, 512 k-points, spin-polarised): 33 s on 4 vCPUs (Intel Xeon).", "NumPy and SciPy, dipolar sum over the spin density: 5 s on 4 vCPUs (Intel Xeon).", "r²SCAN single point with force-theorem magnetic anisotropy, continued from the converged state, 2 runs (6 atoms, 512 k-points, spin-polarised): 1.8 min and 5.0 min (4,096-point k-mesh for the non-self-consistent bands) on 4 vCPUs (Intel Xeon).", "Together these used 30 vCPU-minutes."]}}